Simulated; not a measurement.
{"formula": "CaB2S4", "space_group": "P2_1/c", "property": "spin–orbit splittings at the band edges", "method": {"name": "r²SCAN with spin–orbit coupling", "program": "dft", "known_error": "In our tests on 11 semiconductors with no atom heavier than tellurium, r²SCAN's split-off energies were typically 5% under the measured ones (in Carrier and Wei, arXiv:cond-mat/0403409), while its gaps are usually too narrow, and its spin splittings have had only one test against measurement (Sakano et al., arXiv:1205.3005)."}, "notes": ["The bands, and so the gap, were made self-consistent with spin–orbit coupling, with no atom moved.", "The crystal has an inversion, which with time reversal keeps every level twofold, so no band's spins are split.", "The remaining notes are on the crystal's structure and ground state.", "The gap in r²SCAN is typically 20 to 30% too narrow, by our tests."], "structure": {"cell": {"a": 6.273, "b": 13.935, "c": 6.106, "beta": 109.83}, "sites": [["Ca", "4e", 0.1911, 0.108, 0.2765], ["B", "4e", 0.2726, 0.7257, 0.8395], ["B", "4e", 0.4722, 0.5821, 0.5864], ["S", "4e", 0.0805, 0.7398, 0.0252], ["S", "4e", 0.255, 0.0037, 0.8681], ["S", "4e", 0.3844, 0.5961, 0.856], ["S", "4e", 0.4625, 0.1968, 0.04]], "relaxed_in": "r²SCAN", "starting_structure": "a guess, made by putting other elements into another crystal's structure, and relaxing or resizing it with learned potentials"}, "values": {"r²SCAN_gap_without_the_coupling_eV": 3.14, "r²SCAN_gap_with_the_coupling_eV": 3.14, "valence_top_at": "Γ", "conduction_bottom_at": "Γ", "valence_spin_splitting_meV": 0, "valence_spin_splitting_coefficient_α_eV_Å": 0, "conduction_spin_splitting_meV": 0, "conduction_spin_splitting_coefficient_α_eV_Å": 0}, "ground_state": {"method": "r²SCAN", "program": "dft", "energy_above_hull_meV_per_atom": 14, "magnetic_order": "none"}, "notes_on_the_results": {"notes": ["Without the coupling, neither edge is a threefold level that lies clear of the other bands, so no split-off energy is given.", "The remaining notes are on the crystal's structure and ground state.", "Another structure of this formula, one built by analogy with a form of CaGa₂S₄, in space group Cccm, lies 13 meV per atom below the crystal."]}, "run_times": {"this_property": ["r²SCAN+SOC single point with band energies (28 atoms, 20 k-points, with a search for the band edges over many further k-points): 22 s on 16 vCPUs (AMD EPYC)."]}}